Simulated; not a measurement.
{"formula": "CdTe", "space_group": "P6_3mc", "property": "point defect", "of": {"defect": "interstitial Cd"}, "method": {"name": "DD-RSH-CAM supercell at one k-point, with the atoms held where r²SCAN+rVV10 left them after a search in PBEsol, and corrected for its size", "program": "VASP 6.6.1, with our DFT code for the band gap and the permittivities, and pydefect 0.10.1 for the correction", "known_error": "This sort of defect wasn't checked systematically, but donors' levels deeper than 0.1 eV were 0.4 eV from measured ones on average, and anion vacancies' 0.2 eV."}, "notes": ["Charges from +2 to 0 were calculated, in a supercell of 48 atoms whose images lie 11.9 Å apart. There, at one mean-value k-point, away from Γ, VASP relaxed nine defect structures with PBEsol, and then, with r²SCAN+rVV10, the best at each charge that the defect held. A relaxation stops, often at its first step in the second functional, once it is predicted to gain under 4 meV more in the first or 8 meV in the second, and that gain is counted. One that runs out of steps may have up to 50 meV left. The size correction (after Kumagai and Oba) uses a static permittivity of 10.0 to 10.4 by axis.", "Each charge's spin was chosen in PBEsol, at a k-point that splits degenerate levels, so a higher one may be the true one. Only the nearest neighbours are listed, so longer bonds may be left out.", "The remaining notes are on the crystal's structure and ground state.", "The gap in r²SCAN+rVV10 is typically 20 to 30% too narrow, by our tests.", "With spin–orbit coupling a gap in r²SCAN+rVV10 is usually too narrow, so it needn't be nearer the real one than the gap without."], "caution": "Some of these results are doubtful; see the notes after them.", "values": {"host_band_gap_eV": 2.03, "stable_charges": [2, 1, 0], "further_charges_may_be_stable": true, "transition_levels": [{"charges": "+2/+1", "above_valence_band_eV": 1.06, "below_conduction_band_eV": 0.97}, {"charges": "+1/0", "above_valence_band_eV": 1.5, "below_conduction_band_eV": 0.52}]}, "structure": {"cell": {"a": 4.605, "c": 7.55}, "sites": [["Cd", "2b", "1/3", "2/3", 0], ["Te", "2b", "1/3", "2/3", 0.3742]], "relaxed_in": "r²SCAN+rVV10", "starting_structure": "a calculated one from the Materials Project"}, "ground_state": {"method": "r²SCAN+rVV10", "program": "our DFT code", "energy_above_hull_meV_per_atom": 0, "magnetic_order": "none"}, "notes_on_the_results": {"notes": ["VASP then ran DD-RSH-CAM on three of the defect's structures and on the perfect cell, with the atoms held. Those are the states that were stable in r²SCAN or might become so, and the hybrid hasn't tested any other charge. The valence-band top is the perfect cell's highest level, moved by r²SCAN's step from its k-point to the true top, and the gap of 2.0 eV is DD-RSH-CAM's by our DFT code. These values leave out spin–orbit coupling, which narrows the ground state's gap by 0.26 eV. DD-RSH-CAM's share of exact exchange falls from 100% at short range to 14% at long range, which is the inverse of the crystal's electronic permittivity, and is half way between at 0.4 Å.", "As the Fermi level rises through the gap, the defect's charge goes from +2 to +1, then 0. (+2/+1) lies 1.06 eV above the valence-band top and 0.97 eV below the conduction-band bottom. (+1/0) lies 1.50 eV above the valence-band top and 0.52 eV below the conduction-band bottom. No negative state was found to be stable in the gap.", "Counting from the valence-band top, the study from r²SCAN+rVV10's energies, in HSE06's gap of 1.6 eV, has (+2/+1) at 0.77 eV; (+1/0) at 1.16 eV. That puts (+2/+1) 0.85 eV and (+1/0) 0.45 eV below HSE06's conduction-band bottom.", "At a charge of +2, it has 6 Te at 2.97 to 3.57 Å and 3 Cd at 3.12 to 3.22 Å. At a charge of +1, with one unpaired electron and 40% of the atoms' spin on one Cd, it has 6 Te at 3.04 to 3.55 Å and 6 Cd at 3.07 to 3.67 Å. At a charge of 0, it has 6 Cd at 2.97 to 3.59 Å and 6 Te at 3.14 to 3.62 Å.", "No run was made at a negative charge, since the search stops where PBEsol shows no level of the defect's own for more electrons, so such a state isn't ruled out.", "Another form of this crystal is 3 meV per atom lower, so this one may be unstable to a distortion that this supercell can't hold."]}, "run_times": {"this_property": ["Our DFT code, r²SCAN DFPT permittivity and Born charges with their ground state (4 atoms, 196 k-points, 600-point k-mesh for the density and further k-points of its own for the field's response): 92 s on 4 vCPUs (AMD EPYC).", "Our DFT code, RPA@r²SCAN dielectric matrix at one q-point with its ground state (4 atoms, 4 k-points, 1,244 empty bands, 150 eV screening cutoff): 8 s on 16 vCPUs (AMD EPYC).", "Our DFT code, DD-RSH-CAM single point (4 atoms, 144 k-points): 27 s on 16 vCPUs (AMD EPYC).", "Our DFT code, r²SCAN single point, 2 runs (4 atoms): 6 s (75 k-points) and 7 s (320 k-points) on 4 vCPUs (AMD EPYC).", "Our DFT code, r²SCAN single point with band energies, 3 runs (4 atoms): from 6 s (75 k-points, bands at 3 k-points) to 10 s (75 k-points, bands at 60 k-points) on 4 vCPUs, summing to 22 s.", "Our DFT code, HSE06 single point (4 atoms, 144 k-points): 20 s on 16 vCPUs (AMD EPYC).", "Our DFT code, r²SCAN DFPT Γ-point phonons, permittivity and Born charges with their ground state (4 atoms, 196 k-points, 600-point k-mesh for the density and further k-points of its own for the field's response): 91 s on 4 vCPUs (AMD EPYC).", "pydefect, finite-size charge corrections, 10 runs: 2 to 4 s each on 4 vCPUs, summing to 26 s.", "Its runs, timed or not, include those on the perfect crystal, and the semilocal search for the defect's structures."]}}